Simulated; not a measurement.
{"formula": "Na2Ga2Te3S", "space_group": "C2", "property": "electric field gradients and quadrupole couplings", "method": {"name": "r²SCAN+rVV10", "program": "dft", "known_error": "In our tests on 74 crystals, 83 quadrupole couplings of various elements lay typically 10% from the measured ones, and within 25% four times in five, though small ones can be far off."}, "notes": ["The gradients are for atoms at rest. Vzz is the tensor's principal value of largest size. A coupling is the size of eQVzz/h, for the isotope's tabulated quadrupole moment Q (Stone, IAEA, INDC(NDS)-0833, 2021). A site's number counts its element's sites in the structure's order.", "Spin–orbit coupling is left out, which can move the gradients at and beside Te. In our tests it moved some heavy elements' by next to nothing, and Bi's in Bi₂Se₃ by over half.", "The remaining notes are on the crystal's structure and ground state.", "The gap in r²SCAN+rVV10 is typically 20 to 30% too narrow, by our tests.", "With spin–orbit coupling a gap in r²SCAN+rVV10 is usually too narrow, so it needn't be nearer the real one than the gap without."], "caution": "Some of these results are doubtful; see the notes after them.", "values": {"sites": {"Na": {"Vzz_1e21_V_per_m2": 0.94, "asymmetry": 0.69, "isotope": "23Na", "quadrupole_coupling_size_MHz": 2.36, "highest_NQR_line_MHz": 1.27}, "Ga": {"Vzz_1e21_V_per_m2": 3.45, "asymmetry": 0.34, "Vzz_axis": "at 72° to its shortest bond (to S)", "isotope": "69Ga", "quadrupole_coupling_size_MHz": 14.3, "highest_NQR_line_MHz": 7.27}, "Te1": {"Vzz_1e21_V_per_m2": -38.9, "asymmetry": 0.79}, "Te2": {"Vzz_1e21_V_per_m2": -32.1, "asymmetry": 0.9}, "S": {"Vzz_1e21_V_per_m2": -10.4, "asymmetry": 0.88, "isotope": "33S", "quadrupole_coupling_size_MHz": 17.5, "highest_NQR_line_MHz": 9.82}}}, "structure": {"cell": {"a": 11.652, "b": 7.056, "c": 6.863, "beta": 122.41}, "sites": [["Na", "4c", 0.0916, 0, 0.8265], ["Ga", "4c", 0.1191, 0.5422, 0.384], ["Te", "2a", 0, 0.3455, 0], ["Te", "4c", 0.2484, 0.2881, 0.7056], ["S", "2b", 0, 0.7151, 0.5]], "relaxed_in": "r²SCAN+rVV10", "starting_structure": "a calculated one from the Open Quantum Materials Database"}, "ground_state": {"method": "r²SCAN+rVV10", "program": "dft", "energy_above_hull_meV_per_atom": 22, "magnetic_order": "none"}, "notes_on_the_results": {"notes": ["By Löwdin's projections, Ga's p orbital along the axis of Vzz holds 0.61 electrons, and the two across it 0.63 each on average. These counts move charge from anions to cations, so they compare only between sites with like neighbours, and to about 0.03 electron. In our tests an imbalance of under 0.2 electron followed the gradient poorly.", "Where the asymmetry is near 1, Vzz's sign and axis say little."]}, "run_times": {"this_property": ["r²SCAN+rVV10 single point with electric field gradients (8 atoms, 180 k-points): 59 s on 4 vCPUs (Intel Xeon).", "r²SCAN+rVV10 single point (8 atoms, 180 k-points): 68 s on 4 vCPUs (Intel Xeon).", "Together these used 8.5 vCPU-minutes."]}}